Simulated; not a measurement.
{"formula": "Zr2Rh6C", "space_group": "Fm-3m", "property": "relaxed structure and formation energy", "method": {"name": "r²SCAN", "program": "dft", "known_error": "On alloys and other crystals with few anions or none in our tests, it missed measured formation enthalpies by 0.05 eV per atom and volumes by 1.5% on average. Its competing phases and elements may have used one too. Put on one zero, their energies agreed within 0.13 meV per atom in nine of ten, but about one magnetic run in fifty ended in another state."}, "notes": ["A learned potential took the relaxation's first steps, and DFT finished it. No distortion of lower symmetry was looked for, except any that an order of spins or orbitals brings, so the crystal may be unstable against one.", "The hull is built from a list of measured and predicted phases of these elements, in the same method. Most of those were relaxed by a learned potential and then loosely by DFT, which in a few left the potential's cell as it was.", "In our tests the cohesive energies of 22 transition metals missed by 0.4 eV per atom on average, and a compound carries its elements' errors in proportion.", "The states at the Fermi level are averaged over about 0.1 eV.", "The formation energy is relative to ω-Zr (lower in r²SCAN than its usual form), fcc Rh and graphite.", "Our list of phases has no other structure of this formula, so none was compared."], "structure": {"cell": {"a": 7.999}, "sites": [["Zr", "8c", 0.25, 0.25, 0.25], ["Rh", "24e", 0.2538, 0, 0], ["C", "4a", 0, 0, 0]], "relaxed_in": "r²SCAN", "before_relaxation": {"source": "a calculated one, made by putting other elements into a structure from the Materials Project or the Crystallography Open Database and relaxing it with the learned potential PET-OMat", "space_group": "Fm-3m", "cell": {"a": 8.044}, "sites": [["Zr", "8c", 0.25, 0.25, 0.25], ["Rh", "24e", 0.2535, 0, 0], ["C", "4a", 0, 0, 0]]}}, "values": {"formation_energy_eV_per_atom": -0.726, "energy_above_hull_meV_per_atom": 0, "cohesive_energy_eV_per_atom": 6.46, "band_gap_eV": 0.0, "states_at_fermi_level_per_eV_per_atom": 0.72, "unenhanced_sommerfeld_coefficient_mJ_per_K2_per_mol_of_atoms": 1.7, "density_g_per_cm3": 10.54, "volume_Å3_per_atom": 14.22, "magnetic_order": "none", "dimensions_of_bonding": 3, "is_polar": false, "nearest_neighbours_Å": {"Rh–C": 2.03, "Zr–Rh": 2.83}, "neighbours": {"Zr": "12 Rh at 2.83 Å [cuboctahedron]", "Rh": "1 C at 2.03 Å, 8 Rh (4 at 2.78 and 4 at 2.87 Å) and 4 Zr at 2.83 Å", "C": "6 Rh at 2.03 Å [CRh₆ octahedron]"}, "shortest_distances_of_other_pairs_Å": {"Zr–Zr": 4.0}, "lowest_mixture_of_other_formulas": [{"formula": "ZrRh3", "space_group": "Pm-3m", "share_of_atoms": 0.889, "formation_energy_eV_per_atom": -0.74, "structure_is_from": "the Materials Project"}, {"formula": "C", "share_of_atoms": 0.111}], "energy_above_that_mixture_meV_per_atom": -69}, "notes_on_the_results": {"notes": ["The relaxed crystal is itself among the listed phases, one built by analogy with a form of Zr₂Ir₆B.", "No lower state came from starting with parallel or opposed spins."]}, "run_times": {"relaxation_and_ground_state": ["The learned potential PET-MAD, first guess at the structure, which DFT may not use (9 atoms): 14 s on 4 vCPUs (AMD EPYC).", "r²SCAN single point, 10 runs (9 atoms): from 7 s (7×7×7 k-mesh, light settings) to 27 s (7×7×7 k-mesh, spin-polarised, light settings) on 4 vCPUs (AMD EPYC), summing to 2.0 min.", "r²SCAN single point, 3 runs (18 atoms, spin-polarised, light settings): from 13 s to 15 s (both of those: 256 k-points) on 16 vCPUs (AMD EPYC), summing to 42 s.", "r²SCAN relaxation (9 atoms, 7×7×7 k-mesh, 4 steps): 10 s on 4 vCPUs (AMD EPYC).", "r²SCAN single point with band energies (9 atoms, 7×7×7 k-mesh, bands at 72 k-points): 6 s on 4 vCPUs (AMD EPYC).", "Together these used 21 vCPU-minutes."]}}